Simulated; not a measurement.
{"formula": "Ag(XeF2)2(PF6)", "space_group": "I4/mcm", "property": "spin–orbit splittings at the band edges", "method": {"name": "r²SCAN with spin–orbit coupling", "program": "dft", "known_error": "In our tests on 11 semiconductors with no atom heavier than tellurium, r²SCAN's split-off energies were typically 5% under the measured ones (in Carrier and Wei, arXiv:cond-mat/0403409), while its gaps are usually too narrow, and its spin splittings have had only one test against measurement (Sakano et al., arXiv:1205.3005)."}, "notes": ["The bands, and so the gap, were made self-consistent with spin–orbit coupling, with no atom moved.", "The crystal has an inversion, which with time reversal keeps every level twofold, so no band's spins are split.", "Coordinates of k are in the reciprocal axes of the conventional cell.", "The remaining notes are on the crystal's structure and ground state.", "A measured crystal that otherwise matches it is reported with a distortion to a lower symmetry, which the calculated one lacks.", "r²SCAN+rVV10 puts Cu's and Ag's filled d levels too high, so such a compound's gap is typically 1 to 2 eV too narrow, and can close."], "values": {"r²SCAN_gap_without_the_coupling_eV": 1.71, "r²SCAN_gap_with_the_coupling_eV": 1.67, "valence_top_at": "Γ", "conduction_bottom_at": "zone-boundary point k = (0, 0, 1)", "valence_spin_splitting_meV": 0, "valence_spin_splitting_coefficient_α_eV_Å": 0, "conduction_spin_splitting_meV": 0, "conduction_spin_splitting_coefficient_α_eV_Å": 0}, "structure": {"cell": {"a": 8.211, "c": 12.675}, "sites": [["Ag", "4d", 0, 0.5, 0], ["P", "4c", 0, 0, 0], ["Xe", "8e", 0.25, 0.25, 0.25], ["F", "8f", 0, 0, 0.1276], ["F", "16k", 0.0838, 0.1786, 0], ["F", "16l", 0.116, 0.616, 0.1464]], "relaxed_in": "r²SCAN+rVV10", "starting_structure": "a measured one from the Crystallography Open Database"}, "ground_state": {"method": "r²SCAN+rVV10", "program": "dft", "energy_above_hull_meV_per_atom": 0, "magnetic_order": "none"}, "notes_on_the_results": {"notes": ["Without the coupling, neither edge is a threefold level that lies clear of the other bands, so no split-off energy is given.", "The remaining notes are on the crystal's structure and ground state.", "Its volume ends 6% smaller than in the measured structure from which it began. The calculation leaves out thermal and zero-point expansion.", "The crystal's relaxation began in space group I-4c2 with 28 atoms in the primitive cell, and ended within 0.03 Å of the higher symmetry of space group I4/mcm."]}, "run_times": {"this_property": ["r²SCAN single point (28 atoms, 3×3×3 k-mesh): 19 s on 4 vCPUs (AMD EPYC).", "r²SCAN single point (28 atoms, 5×5×5 k-mesh): 17 s on 16 vCPUs (AMD EPYC).", "r²SCAN single point with band energies, 2 runs (28 atoms, 3×3×3 k-mesh): 15 s (bands at 19 k-points) and 19 s (bands at 37 k-points) on 16 vCPUs (AMD EPYC).", "r²SCAN single point with band energies (28 atoms, 3×3×3 k-mesh, bands at 6 k-points): 24 s on 4 vCPUs (AMD EPYC).", "r²SCAN+SOC single point with band energies (28 atoms, 3×3×3 k-mesh, with a search for the band edges over many further k-points): 29 s on 16 vCPUs (AMD EPYC).", "Together these used 24 vCPU-minutes."]}}